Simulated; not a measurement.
{"formula": "CeRuSiH", "space_group": "P4/nmm", "property": "electric field gradients and quadrupole couplings", "method": {"name": "r²SCAN", "program": "dft", "known_error": "In our tests on 74 crystals, none a known magnet or with a U, 83 quadrupole couplings lay typically 10% from the measured ones, but small ones can be far off, and in four salts with nearly degenerate d orbitals Fe's Mössbauer splittings were mostly 1.6 to 3 times too large."}, "notes": ["The gradients are for atoms at rest. Vzz is the tensor's principal value of largest size. A coupling is the size of eQVzz/h, for the isotope's tabulated quadrupole moment Q (Stone, IAEA, INDC(NDS)-0833, 2021).", "Spin–orbit coupling is left out, which can move the gradients at and beside Ce. In our tests it moved some heavy elements' by next to nothing, and Bi's in Bi₂Se₃ by over half.", "The gradients are those of the magnetic state, whose order, uneven filling of the orbitals or slight distortion can give a site a gradient or an asymmetry that the structure's symmetry forbids. Where it makes a site's atoms differ, the largest is given. An NQR line leaves out the hyperfine field of that order, which would split it.", "Our tests had no ²H.", "The remaining notes are on the crystal's structure and ground state.", "r²SCAN leaves the 4f electron of trivalent Ce at the Fermi level, which can make an insulator a metal. A partly filled 4f shell has several states in r²SCAN, and a calculation can end in one that is up to 0.1 eV per atom above the lowest.", "r²SCAN can give a metal moments that are too large, or that the real one lacks, and can choose the wrong order."], "caution": "Some of these results are doubtful; see the notes after them.", "structure": {"origin_choice": 2, "cell": {"a": 4.181, "c": 7.414}, "sites": [["Ce", "2c", 0.25, 0.25, 0.3302], ["Ru", "2a", 0.75, 0.25, 0], ["Si", "2c", 0.25, 0.25, 0.8498], ["H", "2b", 0.75, 0.25, 0.5]], "relaxed_in": "r²SCAN", "starting_structure": "a calculated one from the Materials Project"}, "values": {"sites": {"Ce": {"Vzz_1e21_V_per_m2": null}, "Ru": {"Vzz_1e21_V_per_m2": 9.04, "asymmetry": 0.01, "isotope": "101Ru", "quadrupole_coupling_size_MHz": 101, "highest_NQR_line_MHz": 30.2}, "Si": {"Vzz_1e21_V_per_m2": 1.86, "asymmetry": 0.01}, "H": {"Vzz_1e21_V_per_m2": -0.08, "asymmetry": 0.0, "Vzz_axis": "along c", "isotope": "2H", "quadrupole_coupling_size_MHz": 0.0054, "highest_NQR_line_MHz": 0.004}}}, "ground_state": {"method": "r²SCAN", "program": "dft", "energy_above_hull_meV_per_atom": 15, "magnetic_order": "antiferromagnetic"}, "notes_on_the_results": {"notes": ["In 10²¹ V/m², Vzz comes out as −4.1 (asymmetry 0.42) at Ce. That isn't given as a value, since the f shell may be partly filled, and this calculation can't be relied on for which of its orbitals are filled.", "At H, a coarser mesh of k-points changes the gradient by 15%.", "At Ru and Si, a coarser mesh of k-points may change the gradient by up to a quarter, or by 0.04 × 10²¹ V/m² where it is small."]}, "run_times": {"this_property": ["r²SCAN single point with electric field gradients, 2 runs (16 atoms, spin-polarised): 2.5 min (336 k-points) and 3.6 min (720 k-points) on 16 vCPUs (AMD EPYC)."]}}